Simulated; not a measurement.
{"formula": "K4Pb9", "space_group": "P2_1/m", "property": "relaxed structure and formation energy", "method": {"name": "r²SCAN", "program": "our DFT code", "known_error": "On alloys and other crystals with few anions or none in our tests, it missed measured formation enthalpies by 0.05 eV per atom and volumes by 1.5% on average. Its competing phases and elements may have used any of our builds. Put on one zero, their energies agreed within 0.13 meV per atom in nine of ten, but about one magnetic run in fifty ended in another state."}, "notes": ["The values with spin–orbit coupling rest on a further run, with no atom moved. All the others leave it out. In our tests on six compounds, our DFT code and VASP differed by 0.01 eV per atom on average in the coupling's effect on the formation energy.", "The hull is built from a list of measured and predicted phases of these elements, in the same method. Most of those were relaxed by a learned potential and then loosely by DFT, which in a few left the potential's cell as it was.", "Without spin–orbit coupling, which lowers free atoms of Tl, Pb, Bi and Po, the cohesive energy is too high.", "A label such as K1 counts that element's sites, in the structure's order.", "The formation energy is relative to bcc K and fcc Pb.", "Our list of phases has no other structure of this formula, so none was compared.", "Without spin–orbit coupling, the gap in r²SCAN of a compound of Pb, Bi or Po can be far wider than the real one, as it is in PbTe and Bi₂Te₃."], "caution": "Some of these results are doubtful; see the notes after them.", "structure": {"cell": {"a": 9.656, "b": 13.516, "c": 16.13, "beta": 102.88}, "sites": [["K", "2e", 0.1299, 0.25, 0.205], ["K", "2e", 0.2651, 0.25, 0.5672], ["K", "4f", 0.0516, -0.0023, 0.365], ["K", "4f", 0.3197, 0.5986, 0.9058], ["K", "4f", 0.3763, 0.5705, 0.2144], ["Pb", "2e", 0.4531, 0.25, 0.9262], ["Pb", "2e", 0.5169, 0.25, 0.2459], ["Pb", "2e", 0.8429, 0.25, 0.3136], ["Pb", "2e", 0.8704, 0.25, 0.5093], ["Pb", "2e", 0.944, 0.25, 0.7569], ["Pb", "2e", 0.9502, 0.25, 0.975], ["Pb", "4f", 0.0082, 0.0615, 0.8785], ["Pb", "4f", 0.2426, 0.1349, 0.7833], ["Pb", "4f", 0.258, 0.1338, 0.0259], ["Pb", "4f", 0.3034, 0.5668, 0.6212], ["Pb", "4f", 0.3873, 0.1312, 0.3788], ["Pb", "4f", 0.3878, 0.633, 0.4498]], "relaxed_in": "r²SCAN", "before_relaxation": {"source": "a measured one from the Crystallography Open Database", "space_group": "P2_1/m", "cell": {"a": 9.648, "b": 13.243, "c": 15.909, "beta": 103.24}, "sites": [["K", "2e", 0.1138, 0.25, 0.2025], ["K", "2e", 0.2604, 0.25, 0.5679], ["K", "4f", 0.0522, 0.0033, 0.3704], ["K", "4f", 0.3251, 0.5977, 0.9091], ["K", "4f", 0.3813, 0.5734, 0.2129], ["Pb", "2e", 0.4371, 0.25, 0.9277], ["Pb", "2e", 0.5027, 0.25, 0.2388], ["Pb", "2e", 0.8279, 0.25, 0.3078], ["Pb", "2e", 0.8696, 0.25, 0.5056], ["Pb", "2e", 0.9329, 0.25, 0.7539], ["Pb", "2e", 0.9334, 0.25, 0.971], ["Pb", "4f", 0.0014, 0.0584, 0.8779], ["Pb", "4f", 0.2344, 0.1331, 0.7823], ["Pb", "4f", 0.2465, 0.1316, 0.0287], ["Pb", "4f", 0.3079, 0.562, 0.6225], ["Pb", "4f", 0.3854, 0.1315, 0.3786], ["Pb", "4f", 0.3893, 0.6322, 0.4498]]}}, "values": {"formation_energy_eV_per_atom": -0.271, "energy_above_hull_meV_per_atom": 0, "cohesive_energy_eV_per_atom": 2.48, "band_gap_eV": 0.47, "gap_is_direct": true, "least_direct_gap_eV": 0.47, "density_g_per_cm3": 6.54, "volume_Å3_per_atom": 39.47, "magnetic_order": "none", "formation_energy_with_spin_orbit_eV_per_atom": -0.309, "band_gap_with_spin_orbit_eV": 0.53, "least_direct_gap_with_spin_orbit_eV": 0.53, "dimensions_of_bonding": 3, "is_polar": false, "nearest_neighbours_Å": {"Pb–Pb": 3.09, "K–Pb": 3.59}, "neighbours": {"K1": "7 Pb at 3.59 to 3.73 Å and 2 K at 4.44 Å", "K2": "9 Pb (7 at 3.72 to 3.87 and 2 at 4.37 Å) [1 more Pb at 4.82 Å]", "K3": "9 Pb at 3.61 to 4.39 Å and 3 K (1 at 4.44, 1 at 4.47 and 1 at 4.68 Å) [1 more Pb at 4.68 Å]", "K4": "8 Pb at 3.65 to 4.11 Å and 2 K at 4.09 and 4.49 Å [1 more Pb at 4.58 Å]", "K5": "8 Pb at 3.68 to 4.08 Å and 2 K at 4.47 and 4.49 Å [2 more Pb at 4.53 to 4.57 Å]", "Pb1 and Pb8": "4 Pb at 3.11 to 3.22 Å and 4 K at 3.70 to 3.92 Å", "Pb2, Pb4 and Pb6": "5 Pb at 3.09 to 3.50 Å and 3 K at 3.65 to 4.11 Å [more Pb from 3.90 Å]", "Pb3": "4 Pb (1 at 3.09, 1 at 3.11 and 2 at 3.15 Å) and 5 K (1 at 3.59, 2 at 3.95 and 2 at 4.09 Å)", "Pb5": "6 Pb at 3.19 to 3.90 Å and 4 K (2 at 3.89 and 2 at 4.04 Å) [1 more K at 4.82 Å]", "Pb7": "4 Pb at 3.10 to 3.19 Å and 3 K (1 at 3.65, 1 at 3.68 and 1 at 3.92 Å) [1 more K at 4.53 Å]", "Pb9": "4 Pb (2 at 3.14, 1 at 3.15 and 1 at 3.30 Å) and 4 K at 3.73 to 4.08 Å [1 more Pb at 3.88 Å]", "Pb10": "5 Pb at 3.11 to 3.48 Å and 4 K (1 at 3.61 and 3 at 4.05 to 4.39 Å) [2 more Pb at 3.91 to 4.36 Å]", "Pb11": "5 Pb (4 at 3.11 to 3.21 and 1 at 3.75 Å) and 4 K at 3.67 to 3.85 Å", "Pb12": "5 Pb (4 at 3.11 to 3.18 and 1 at 3.75 Å) and 3 K (1 at 3.68, 1 at 3.77 and 1 at 3.87 Å)"}, "lowest_mixture_of_other_formulas": [{"formula": "KPb2", "space_group": "P6_3/mmc", "share_of_atoms": 0.841, "formation_energy_eV_per_atom": -0.271, "structure_is_from": "the Materials Project"}, {"formula": "K5Pb24", "space_group": "I-43m", "share_of_atoms": 0.159, "formation_energy_eV_per_atom": -0.159, "structure_is_from": "the Materials Project"}], "energy_above_that_mixture_meV_per_atom": -18}, "measured": ["Measured at 298 K: a = 9.648 Å, b = 13.243 Å, c = 15.909 Å and β = 103.24° (Inorganic Chemistry, 1998; COD 4322714). The relaxed volume is 3.7% larger. In the measured cell, the relaxed fractional coordinates put every atom within 0.17 Å of its measured place."], "notes_on_the_results": {"notes": ["DFT reaches this structure both by itself and after a learned potential has taken the relaxation's first steps. No distortion of lower symmetry was looked for, except any that an order of spins or orbitals brings, so the crystal may be unstable against one.", "With a gap as narrow as this crystal's, r²SCAN can put the wrong valley lowest, as it does in Ge.", "The relaxed crystal is itself among the listed phases, one from the Materials Project, and the Materials Project or the COD lists a sample in its space group.", "No moments survive from a start with parallel spins.", "The band gap is direct, at the zone-boundary point k = (0.5, 0, −0.5). The conduction bands are as low at Γ, to within 0.01 eV. Here k is in the reciprocal axes of the conventional cell.", "Spin–orbit coupling changes the gap by at most a third, and on average narrows the direct gaps by under a third of the least one, so the bands are taken not to be inverted by it. Its band edges weren't searched for again with spin–orbit coupling, so its gap with that may be too wide."]}, "run_times": {"relaxation_and_ground_state": ["The learned potential PET-MAD, first guess at the structure, which DFT may not use (52 atoms): 22 s on 4 vCPUs (AMD EPYC).", "Our DFT code, r²SCAN single point, 3 runs (52 atoms, 6 k-points): from 20 s to 29 s (spin-polarised) on 16 vCPUs, summing to 74 s.", "Our DFT code, r²SCAN relaxation, 3 runs (52 atoms): from 28 s (6 k-points, 8 steps) to 79 s (12 k-points, 8 steps) on 16 vCPUs, summing to 2.4 min.", "Our DFT code, r²SCAN single point with band energies, 3 runs (52 atoms, 16 k-points): from 47 s (bands at 26 k-points) to 3.8 min (bands at 55 k-points) on 16 vCPUs, summing to 5.8 min.", "Our DFT code, r²SCAN+SOC single point with band energies (52 atoms, 6 k-points, bands at 12 k-points): 2.0 min on 16 vCPUs (AMD EPYC).", "Together these used 3.1 vCPU-hours."]}}